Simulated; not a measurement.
{"formula": "SrSiH", "space_group": "R-3m", "property": "Bader charges", "method": {"name": "r²SCAN, with Bader's analysis of the density", "program": "our DFT code", "known_error": "In our tests on over 100 crystals, our DFT code's and VASP's mean charges of an element differed by 0.01 e in the median, and by about 0.3 e at most, in perchlorates, where our DFT code's match a calculation with all the electrons."}, "notes": ["A Bader charge is not an oxidation state: in a salt it's usually smaller, and in an alloy it also counts how the atoms share the space.", "Our own script averages the atoms' charges, and gives any maximum of the density on a bond between two like atoms of a non-metal or metalloid to those atoms.", "Electrons between the atoms, as in an electride, count as an atom's unless the density has a maximum there."], "values": {"mean_charges_e": {"Sr": 1.42, "Si": -0.65, "H": -0.76}, "mean_basin_volumes_Å3": {"Sr": 19.7, "Si": 25.9, "H": 14.1}}, "structure": {"cell": {"a": 4.021, "c": 25.579}, "sites": [["Sr", "6c", 0, 0, 0.0999], ["Si", "6c", 0, 0, 0.3485], ["H", "6c", 0, 0, 0.1983]], "relaxed_in": "r²SCAN", "starting_structure": "a calculated one from the Alexandria database"}, "ground_state": {"method": "r²SCAN", "program": "our DFT code", "energy_above_hull_meV_per_atom": 32, "magnetic_order": "none"}, "run_times": {"this_property": ["Our DFT code, r²SCAN single point with Bader charges (6 atoms, 800 k-points): 6 s on 4 vCPUs (AMD EPYC)."]}}